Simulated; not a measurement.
{"formula": "RhPSe", "space_group": "Pbca", "property": "relaxed structure and formation energy", "method": {"name": "r²SCAN", "program": "dft", "known_error": "On compounds other than oxides and halides in our tests, it missed measured formation enthalpies by 0.06 eV per atom and volumes by 1.6% on average. Its competing phases and elements may have used any of our builds. Put on one zero, their energies agreed within 0.13 meV per atom in nine of ten, but about one magnetic run in fifty ended in another state."}, "notes": ["A learned potential took the relaxation's first steps, and DFT finished it. No distortion of lower symmetry was looked for, except any that an order of spins or orbitals brings, so the crystal may be unstable against one.", "The hull is built from a list of measured and predicted phases of these elements, in the same method. Most of those were relaxed by a learned potential and then loosely by DFT, which in a few left the potential's cell as it was.", "In our tests the cohesive energies of 22 transition metals missed by 0.4 eV per atom on average, and a compound carries its elements' errors in proportion.", "The formation energy is relative to fcc Rh, black P (measured enthalpies usually start from red P or else from white P, which lies higher) and trigonal Se."], "values": {"formation_energy_eV_per_atom": -0.752, "energy_above_hull_meV_per_atom": 5, "cohesive_energy_eV_per_atom": 4.54, "band_gap_eV": 1.08, "gap_is_direct": false, "least_direct_gap_eV": 1.37, "density_g_per_cm3": 7.0, "volume_Å3_per_atom": 16.83, "magnetic_order": "none", "dimensions_of_bonding": 3, "is_polar": false, "nearest_neighbours_Å": {"Rh–P": 2.31, "P–Se": 2.32}, "neighbours": {"Rh": "3 P (1 at 2.31, 1 at 2.32 and 1 at 2.34 Å) and 3 Se (1 at 2.51, 1 at 2.56 and 1 at 2.57 Å) [RhP₃Se₃ octahedron, angles 81 to 98°]", "P": "3 Rh (1 at 2.31, 1 at 2.32 and 1 at 2.34 Å) and 1 Se at 2.32 Å", "Se": "1 P at 2.32 Å and 3 Rh (1 at 2.51, 1 at 2.56 and 1 at 2.57 Å)"}, "shortest_distances_of_other_pairs_Å": {"Rh–Rh": 3.52}, "lowest_mixture_of_other_formulas": [{"formula": "RhP2", "space_group": "P2_1/c", "share_of_atoms": 0.5, "formation_energy_eV_per_atom": -0.741, "structure_is_from": "the Materials Project"}, {"formula": "RhSe2", "space_group": "Pnma", "share_of_atoms": 0.5, "formation_energy_eV_per_atom": -0.517, "structure_is_from": "the Materials Project"}], "energy_above_that_mixture_meV_per_atom": -123}, "measured": ["Measured on RhPSe (pyrite-type derivative): density 7.26 g/cm³ (298 K, ordered, X-ray density).", "Measured on RhPSe (pyrite type, P213): density 7.26 g/cm³ (298 K, ordered, X-ray density)."], "structure": {"cell": {"a": 5.832, "b": 5.898, "c": 11.746}, "sites": [["Rh", "8c", 0.0169, 0.1825, 0.1183], ["P", "8c", 0.1191, 0.6839, 0.5667], ["Se", "8c", 0.1152, 0.0812, 0.3255]], "relaxed_in": "r²SCAN", "before_relaxation": {"source": "a guess, made by putting other elements into another crystal's structure, and relaxing or resizing it with learned potentials", "space_group": "Pbca", "cell": {"a": 5.84, "b": 5.92, "c": 11.748}, "sites": [["Rh", "8c", 0.0136, 0.1812, 0.1193], ["P", "8c", 0.1192, 0.6863, 0.5675], ["Se", "8c", 0.1149, 0.0776, 0.3256]]}}, "notes_on_the_results": {"notes": ["Through its 3 Se, Rh shares corners with 6 Rh (Rh–Se–Rh 113 to 116°). That count leaves out P.", "The crystal lies 5 meV per atom above another structure of this formula, one from Alexandria in space group Pca2_1. That structure has a formation energy of −0.757 eV per atom and 16.5 Å³ per atom, and is listed with 12 atoms in its primitive cell. On its own mesh of k-points, that structure's gap is 1.3 eV in r²SCAN.", "Another structure of this formula, one from the Materials Project in space group P2_13, lies 15 meV per atom above the crystal.", "The relaxed crystal is itself among the listed phases, one built by analogy with a form of CoPSe.", "No moments survive from a start with parallel spins.", "The band gap is indirect, from a point near k = (0.01, 0.4, 0.15) to a point near k = (0.43, 0.36, 0). The least direct gap lies at a point near k = (0.4, 0.4, 0). Here k is in the reciprocal axes of the conventional cell.", "At its size, the gap in r²SCAN is typically 20 to 40% too narrow, by our tests, and can be under half the real one."]}, "run_times": {"relaxation_and_ground_state": ["The learned potential PET-MAD, first guess at the structure, which DFT may not use (24 atoms): 13 s on 4 vCPUs (AMD EPYC).", "r²SCAN single point (24 atoms, 24 k-points, spin-polarised): 51 s on 4 vCPUs (Intel Xeon).", "r²SCAN single point (24 atoms, 100 k-points): 10 s on 16 vCPUs (AMD EPYC).", "r²SCAN relaxation (24 atoms, 24 k-points, 5 steps): 17 s on 16 vCPUs (Intel Xeon).", "r²SCAN single point with band energies, 3 runs (24 atoms, 24 k-points): from 13 s (bands at 58 k-points) to 30 s (bands at 57 k-points) on 16 vCPUs, summing to 62 s.", "r²SCAN single point with band energies (24 atoms, 24 k-points, bands at 10 k-points): 46 s on 4 vCPUs (Intel Xeon).", "Together these used 31 vCPU-minutes."]}}